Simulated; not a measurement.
{"formula": "CaWF5", "space_group": "P2_1/c", "property": "band gap", "method": {"name": "HSE06, without phonons or spin–orbit coupling", "program": "dft", "known_error": "In our one test on a magnet of a 4d or 5d metal HSE06's gap was about 2 eV wider than the measured one, and in 44 magnetic insulators of 3d metals it missed by 0.7 eV on average."}, "notes": ["The least direct gap is taken within one spin.", "HSE06's band edges were sought on its k-mesh, at points where the ground state's bands lie at or near their edges, and where its own levels pointed to a narrower gap. So a place that symmetry doesn't fix is usually taken from those bands, and is only rough.", "Excitations within a partly filled d shell can absorb light far below this gap.", "Spin–orbit coupling, which is left out, may change this gap.", "An atomic sphere holds only a third to three quarters of a 4d or 5d ion's spin.", "Coordinates of k are in the reciprocal axes of the conventional cell.", "The remaining notes are on the crystal's structure and ground state.", "The gap in r²SCAN+U may be too narrow, but a U on Mo or W can also open a gap in a crystal that is really a metal.", "The magnetic orders were compared without spin–orbit coupling, which is strong on W, and can change which is lowest.", "r²SCAN+U can choose the wrong magnetic order, or give one to a crystal that really has none."], "caution": "The crystal's structure or ground state is in some doubt; see the notes after the results.", "values": {"band_gap_eV": 3.1, "gap_type": "between opposite spins", "valence_top_at": "near k = (0.13, 0, 0.37)", "conduction_bottom_at": "Γ", "least_direct_gap_eV": 3.24, "least_direct_gap_at": "Γ", "band_gap_with_spin_orbit_eV": null, "sizes_of_the_largest_moments_within_atomic_spheres_μB": {"W": 1.43}}, "structure": {"cell": {"a": 5.498, "b": 10.861, "c": 7.68, "beta": 109.31}, "sites": [["Ca", "4e", 0.0307, 0.0161, 0.2543], ["W", "4e", 0.3903, 0.246, 0.6014], ["F", "4e", 0.0935, 0.1151, 0.5524], ["F", "4e", 0.1433, 0.1048, 0.0017], ["F", "4e", 0.3061, 0.6374, 0.3529], ["F", "4e", 0.3696, 0.1734, 0.3446], ["F", "4e", 0.3743, 0.6, 0.8001]], "relaxed_in": "r²SCAN+U (U = 3 eV on W)", "starting_structure": "a calculated one from the Materials Project"}, "ground_state": {"method": "r²SCAN+U", "program": "dft", "energy_above_hull_meV_per_atom": 56, "band_gap_eV": 3.29, "band_gap_with_spin_orbit_eV": 3.27, "magnetic_order": "ferromagnetic", "kind_of_order_is_decided_in_this_method": false}, "notes_on_the_results": {"notes": ["The valence top is in the majority spin, and the conduction bottom in the other.", "HSE06 with spin–orbit coupling isn't set up here for magnets. The change that the coupling makes in r²SCAN+U would leave a gap of 3.08 eV, but what it does to this partly filled shell there needn't hold in HSE06.", "The remaining notes are on the crystal's structure and ground state.", "Another structure of this formula, one from the Materials Project in space group C2/c, lies 7 meV per atom below the crystal.", "The lowest calculated mixture of competing phases rests on the fitted energy of W, with which that metal's compounds are usually off by 0.1 eV for each of its atoms, and seldom by over 0.3. Alloys and other metal-rich compounds of W are left out in r²SCAN+U, and one of them might lower the mixture.", "The magnetic order is undecided, since the lowest states are too close to rank with confidence.", "The gap depends on the order: in r²SCAN+U and on the same k-points, another state, with opposed spins and no net moment, has a gap that is 0.15 eV wider."]}, "run_times": {"this_property": ["HSE06 single point with band energies (28 atoms, 12 k-points, bands at 8 k-points, spin-polarised): 80 s on 16 vCPUs (Intel Xeon).", "PBEsol+U single point (28 atoms, 6 k-points, spin-polarised): 17 s on 4 vCPUs (Intel Xeon).", "HSE06 single point (28 atoms, 12 k-points, spin-polarised): 18 s on 16 vCPUs (AMD EPYC).", "Together these used 27 vCPU-minutes."]}}